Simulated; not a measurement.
{"property": "the formation energy and dipole of a step, from a vicinal face", "crystal": "hcp Ti", "terrace": "(0001)", "step": "the close-packed steps (A and B in turn)", "vicinal_face": "(0 1 -1 11)", "PBEsol_sizes_ang": {"terraces' width": 13.81, "step's period": 2.9, "step's height": 2.3}, "series": ["The close-packed steps (A and B in turn) on Ti(0001), by the terraces' width", "The close-packed steps (A and B in turn) between (0001) terraces, on the (0 1 -1 11) faces of hcp crystals, by the crystal"], "method": "Plane-wave PAW DFT in VASP 6.6.1, in r²SCAN+rVV10, PBEsol, RPBE and LDA, with the dataset Ti_pv (made for PBE), a cutoff of 400 eV and 0.3 eV of first-order Methfessel–Paxton smearing, from which the energies are extrapolated to none. In rVV10, b is 11.95. PBEsol relaxed the atoms, keeping their symmetry, until no force passed 0.010 eV/Å, with rough real-space projectors and 11 k-points in the whole zone. Each method's energy is a single point on that structure, stretched to the method's own bulk lattice, on 48 k-points in PBEsol and as dense a mesh in the others. Each slab's energy includes a small correction for the truncation of its Ewald sum. The runs have no spin. There is no spin–orbit, zero-point or thermal term. No reconstruction was tried, though some real faces and edges have one.", "definitions": "A vicinal face is a regular staircase of terraces and steps, each one layer high. The step's energy is the face's energy less that of its terraces, for each period or length of step, so it includes the steps' interaction at this spacing. The terraces' part is read from a straight line through the energies of relaxed flat slabs of 3 to 11 layers, whose single points have 1444 k-points, at as many Ti atoms for the area projected on the terrace. That fit, and the mean that gives the terrace's work function, weight the thicker slabs more. The crystal's two sorts of layer take turns, so the values are means over the two steps of a cell. The dipole is the fall in the work function from the flat terrace's, times the face's area for each period of step and the vacuum's permittivity, and is positive with its positive end outward. Each slab was cut from the bulk crystal with a centre of inversion, so that its two faces are alike, and no atom is held. Lengths are in Å, and atoms are listed from the outermost in. Neighbours are those within 3.41 Å as cut. An atom's move and the mean change in its distances to them are from the slab as cut. Its d centre is the mean energy of its filled d states, relative to the Fermi level.", "known_errors": "This method missed our check against 13 measured step energies, some of which are free energies at high temperature. r²SCAN+rVV10's median error was 17% (PBEsol 11%, LDA 14%, RPBE 41%), within our mark of 20%, but only 61% of clearly different pairs came in the right order, where we asked for 80%. Its eight values on Cu, Ag, Pt and Pb were all within 20%, and two on TiN(100) within 31%. On Nb(110) it was five times the measured value, whose surface probably held oxygen. Its dipoles were 28% under the measured one on Cu(111), and 76% under on Pt(111). In PBEsol tests, steps' energies on Cu(111), Cu(100), Ru(0001), Mo(110) and Ir(111) stayed within ±1.5% in slabs 16 to 24 Å thick. Al's were up to 17% higher at 18 Å than at 24 Å with a denser k-mesh and wider smearing, and their dipoles were up to 3.5 times as large, or of the other sign. From 24 to 36 Å, four of Al's then stayed within ±3%, though their dipoles still moved by 10 to 28%. One on Ir(110) varied by ±9% from 18 to 30 Å, one on Pb(100) by ±10% from 18 to 24 Å, and one on Pb(111) by ±13% from 18 to 36 Å. On wide terraces of Cu and Ag, a k-mesh 1.7 times as dense each way moved them by 1 to 3%. Relaxing in each method moved those on Cu, Ru, Mo and TiN(100) by at most 0.5%. None of 13 steps found a lower structure when shaken in a cell twice as long.", "step_energy_meV_per_period": {"r²SCAN+rVV10": 222, "PBEsol": 231, "RPBE": 195, "LDA": 243}, "step_energy_meV_per_ang": {"r²SCAN+rVV10": 75.7, "PBEsol": 79.5, "RPBE": 65.8, "LDA": 84.8}, "changes_in_PBEsol's_energy_per_period_in_numerical_checks": {"a slab about 13 Å thick in place of 18": "-14 meV (6%)", "a k-mesh about 1.25 times as coarse each way": "+0 meV (0%)", "the two flat slabs of the nearest thicknesses in place of the line through all": "+0 meV (0%)"}, "trial_with_spin": "In r²SCAN+rVV10, on the relaxation's k-mesh and begun with 1 μB on each transition-metal atom, the thinner slab kept up to 0.89 μB on an atom, and changed in energy by -343 meV for each period of step, with its terrace and all that lies beneath.", "vicinal_face's_surface_energy_J_per_m2": {"r²SCAN+rVV10": 2.458, "PBEsol": 2.226, "RPBE": 1.893, "LDA": 2.308}, "vicinal_face's_work_function_eV": {"r²SCAN+rVV10": 4.25, "PBEsol": 4.15, "RPBE": 3.92, "LDA": 4.31}, "step_dipole_debye_per_period": {"PBEsol": 0.395, "RPBE": 0.392, "LDA": 0.373}, "change_in_PBEsol's_dipole_on_the_thinner_slab": "+0.002 debye (1%)", "in_PBEsol": {"missing_neighbours_per_period_beyond_the_terraces'": 2.0, "estimate_from_the_terrace's_energy_and_square_roots_of_neighbour_counts_meV_per_period": 735, "fall_in_the_step's_energy_by_relaxation_meV_per_period": 68, "slab": {"face": "(0 1 -1 11)", "atoms": {"Ti": 86}, "thickness_in_the_terrace's_layers": 7.8, "cell_ang": [[2.9, 0.0, 0.0], [1.45, 28.002, 0.0], [0.0, 0.0, 29.4]], "upper_face's_atoms_that_lack_neighbours": ["Ti at 2.17 3.45 23.10; 7 neighbours; moved by +0.00 +0.23 -0.28; bonds -2.7%; d centre -0.99 eV", "Ti at 2.17 16.80 23.09; 7 neighbours; moved by +0.00 -0.01 -0.22; bonds -3.3%; d centre -1.02 eV", "Ti at 0.72 1.02 22.84; 9 neighbours; moved by +0.00 +0.27 -0.13; bonds -0.6%; d centre -1.12 eV", "Ti at 3.62 14.47 22.82; 9 neighbours; moved by +0.00 +0.14 -0.07; bonds -1.2%; d centre -1.13 eV", "Ti at 3.62 26.35 22.49; 9 neighbours; moved by +0.00 +0.08 -0.07; bonds -0.2%; d centre -1.09 eV", "Ti at 2.17 11.84 22.38; 9 neighbours; moved by +0.00 -0.02 -0.11; bonds -0.7%; d centre -1.10 eV", "Ti at 2.17 23.86 22.08; 9 neighbours; moved by +0.00 +0.07 -0.07; bonds -0.9%; d centre -1.12 eV", "Ti at 0.72 9.37 22.04; 9 neighbours; moved by +0.00 -0.01 -0.03; bonds -0.8%; d centre -1.09 eV", "Ti at 3.62 21.28 21.71; 9 neighbours; moved by +0.00 -0.04 -0.02; bonds -0.4%; d centre -1.08 eV", "Ti at 2.17 6.77 21.68; 9 neighbours; moved by +0.00 -0.14 +0.02; bonds -0.2%; d centre -1.07 eV", "Ti at 2.17 18.80 21.22; 10 neighbours; moved by +0.00 -0.04 -0.10; bonds -1.5%; d centre -1.16 eV", "Ti at 0.72 4.38 21.09; 11 neighbours; moved by +0.00 -0.05 -0.17; bonds -2.2%; d centre -1.25 eV"]}}, "terrace's_surface_energy_J_per_m2": {"r²SCAN+rVV10": 2.404, "PBEsol": 2.164, "RPBE": 1.844, "LDA": 2.24}, "terrace's_work_function_eV": {"PBEsol": 4.52, "RPBE": 4.27, "LDA": 4.66}, "bulk_lattices_ang": {"r²SCAN+rVV10": {"a": 2.929, "c": 4.629}, "PBEsol": {"a": 2.9, "c": 4.59}, "RPBE": {"a": 2.965, "c": 4.694}, "LDA": {"a": 2.864, "c": 4.539}}, "doubts": ["Some of these results are doubtful; see the notes after them."], "notes_on_the_results": {"doubts": ["In r²SCAN+rVV10, spin lowers the thinner slab by 343 meV for each period of step, so that method's values, which are without spin, aren't of its lowest state. The other methods weren't tried with spin."]}, "run_times": ["r²SCAN+rVV10 fit of a bulk lattice, in VASP (2 atoms): 1,013 s on 16 vCPUs (AMD EPYC).", "PBEsol fit of a bulk lattice, in VASP (2 atoms): 333 s on 16 vCPUs (AMD EPYC).", "RPBE fit of a bulk lattice, in VASP (2 atoms): 161 s on 16 vCPUs (AMD EPYC).", "LDA fit of a bulk lattice, in VASP (2 atoms): 251 s on 16 vCPUs (AMD EPYC).", "PBEsol relaxation of a slab, in VASP, 2 runs (62 to 86 atoms): 2,452 to 4,382 s each on 32 vCPUs (AMD EPYC).", "r²SCAN+rVV10 single point of a slab, in VASP, 3 runs (62 to 86 atoms): 1,124 to 11,606 s each on 32 vCPUs (AMD EPYC).", "PBEsol relaxation of a slab, in VASP, 9 runs (3 to 11 atoms): 34 to 624 s each on 16 vCPUs (AMD EPYC, Intel Xeon).", "r²SCAN+rVV10 single point of a slab, in VASP, 9 runs (3 to 11 atoms): 139 to 1,280 s each on 16 vCPUs (AMD EPYC, Intel Xeon).", "PBEsol single point of a slab, in VASP, 3 runs (62 to 86 atoms): 3,971 to 11,181 s each on 32 vCPUs (AMD EPYC, Intel Xeon).", "PBEsol single point of a slab, in VASP, 9 runs (3 to 11 atoms): 32 to 326 s each on 16 vCPUs (AMD EPYC).", "RPBE single point of a slab, in VASP (86 atoms): 6,698 s on 32 vCPUs (Intel Xeon).", "RPBE single point of a slab, in VASP, 9 runs (3 to 11 atoms): 46 to 344 s each on 16 vCPUs (AMD EPYC, Intel Xeon).", "LDA single point of a slab, in VASP (86 atoms): 5,849 s on 32 vCPUs (AMD EPYC).", "LDA single point of a slab, in VASP, 9 runs (3 to 11 atoms): 37 to 457 s each on 16 vCPUs (AMD EPYC)."]}